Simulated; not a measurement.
{"formula": "VAs", "space_group": "Cmcm", "property": "vacancy", "of": {"defect": "V vacancy", "charge": 0}, "method": {"name": "r²SCAN supercell, relaxed in a fixed cell", "program": "dft", "known_error": "In 25 pure metals the vacancy's energy was 0.3 eV from the measured one on average and up to 1.1 eV off; no alloy or metallic compound was checked, and of magnetic compounds only two oxides, whose O vacancies were 0.3 and 0.9 eV too high."}, "notes": ["It is in an antiferromagnetic supercell of 48 atoms that repeats every 9.4 Å.", "In the compound the chemical potential of V is at most its element's, and wherever it is lower, the vacancy costs less by as much.", "The remaining notes are on the crystal's structure and ground state.", "A non-collinear magnetic order, of which none was calculated, may be lower.", "r²SCAN can give a metal moments that are too large, or that the real one lacks, and can choose the wrong order.", "r²SCAN's large moments on V made several metals' volumes over 5% too large in our tests."], "caution": "Some of these results are doubtful; see the notes after them.", "structure": {"cell": {"a": 3.453, "b": 6.127, "c": 6.186}, "sites": [["V", "4a", 0, 0, 0], ["As", "4c", 0, 0.3328, 0.25]], "relaxed_in": "r²SCAN", "starting_structure": "a calculated one from the Materials Project"}, "values": {"formation_energy_with_its_atom_put_in_its_element_eV": 2.3, "the_same_with_no_atom_moved_eV": 2.4, "element_as": "bcc V (space group Im-3m)", "change_of_net_moment_muB": 2.1}, "ground_state": {"method": "r²SCAN", "program": "dft", "energy_above_hull_meV_per_atom": 0, "magnetic_order": "antiferromagnetic"}, "notes_on_the_results": {"notes": ["Relaxing moves the nearest atoms: 6 As by 0.06 Å inwards on average.", "A learned potential (PET-OMat) finds the crystal itself ready to distort, which may be its own error, so DFT started from the undistorted crystal. Other minima weren't looked for, and one may be lower.", "The remaining notes are on the crystal's structure and ground state.", "The crystal's relaxation moved far from the starting structure.", "The crystal's relaxation began in space group Pnma with 8 atoms in the primitive cell, and ended within 0.03 Å of the higher symmetry of space group Cmcm."]}, "run_times": {"this_property": ["The learned potential PET-OMat, relaxations of a supercell with a vacancy (47 atoms, 1 defect position): 40 s on 16 vCPUs (AMD EPYC).", "r²SCAN relaxation in a fixed cell, 2 runs (24 k-points, spin-polarised): 1.9 min (48 atoms, 4 steps) and 2.1 min (47 atoms, 5 steps) on 16 vCPUs (AMD EPYC).", "r²SCAN single point, 3 runs (spin-polarised): from 73 s (8 atoms, 1,080 k-points) to 7.3 min (47 atoms, 180 k-points) on 16 vCPUs (AMD EPYC), summing to 9.8 min.", "r²SCAN single point (8 atoms, 144 k-points, spin-polarised): 26 s on 4 vCPUs (AMD EPYC).", "Together these used 3.9 vCPU-hours.", "Its runs, timed or not, include those on the perfect crystal, but not any shared ones behind its element's energy."]}}